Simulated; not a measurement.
{"formula": "NaYbSiO4", "space_group": "Pnma", "property": "relaxed structure and formation energy", "method": {"name": "r²SCAN", "program": "our DFT code", "known_error": "On oxides and halides in our tests, it missed measured formation enthalpies by 0.07 eV per atom and volumes by 1% on average."}, "notes": ["A learned potential took the relaxation's first steps, and DFT finished it. No distortion of lower symmetry was looked for, except any that an order of spins or orbitals brings, so the crystal may be unstable against one.", "The values with spin–orbit coupling rest on a further run, with no atom moved and the spins started along c. All the others leave it out. In our tests on six compounds, our DFT code and VASP differed by 0.01 eV per atom on average in the coupling's effect on the formation energy.", "The hull is built from a list of measured and predicted phases of these elements, in the same method. Most of those were relaxed by a learned potential and then loosely by DFT, which in a few left the potential's cell as it was.", "A label such as O1 counts that element's sites, in the structure's order.", "The formation energy is relative to bcc Na, fcc Yb, diamond Si and O₂ molecules.", "r²SCAN binds trivalent Yb too weakly, by about 0.6 eV for each Yb atom beyond its usual error, and divalent YbCl₂ by 0.4, in our tests against measurement. It also puts Yb's filled 4f levels too high, which narrows the gap of a compound of divalent Yb or closes it.", "Beside the open 4f shell of trivalent Ce, Eu or Yb, the gap in r²SCAN usually opens at the 4f levels, and was 4 to 8 times too narrow in our tests on five oxides.", "With spin–orbit coupling a gap in r²SCAN is usually too narrow, so it needn't be nearer the real one than the gap without.", "r²SCAN can choose the wrong magnetic order, or give one to a crystal that really has none."], "caution": "Some of these results are doubtful; see the notes after them.", "structure": {"cell": {"a": 11.03, "b": 6.342, "c": 5.085}, "sites": [["Na", "4a", 0, 0, 0], ["Yb", "4c", 0.2206, 0.25, 0.4992], ["Si", "4c", 0.4006, 0.25, 0.9401], ["O", "4c", 0.0395, 0.25, 0.6655], ["O", "4c", 0.3877, 0.25, 0.2554], ["O", "8d", 0.1714, 0.5501, 0.2984]], "relaxed_in": "r²SCAN", "before_relaxation": {"source": "a calculated one from the Materials Project", "space_group": "Pnma", "cell": {"a": 11.388, "b": 6.528, "c": 5.241}, "sites": [["Na", "4a", 0, 0, 0], ["Yb", "4c", 0.2214, 0.25, 0.4982], ["Si", "4c", 0.3972, 0.25, 0.9396], ["O", "4c", 0.0331, 0.25, 0.6683], ["O", "4c", 0.3891, 0.25, 0.2491], ["O", "8d", 0.1685, 0.5525, 0.3026]]}}, "values": {"formation_energy_eV_per_atom": -3.052, "energy_above_hull_meV_per_atom": 0, "cohesive_energy_eV_per_atom": 5.78, "band_gap_eV": 0.85, "gap_is_direct": true, "least_direct_gap_eV": 0.85, "density_g_per_cm3": 5.38, "volume_Å3_per_atom": 12.7, "magnetic_order": "ferromagnetic", "kind_of_order_is_decided_in_this_method": false, "net_moment_μB_per_formula_unit": 1.0, "formation_energy_with_spin_orbit_eV_per_atom": -3.069, "band_gap_with_spin_orbit_eV": 0.68, "dimensions_of_bonding": 3, "is_polar": false, "nearest_neighbours_Å": {"Si–O": 1.61, "Yb–O": 2.17, "Na–O": 2.37}, "neighbours": {"Na": "6 O (4 at 2.37 and 2 at 2.45 Å)", "Yb": "6 O at 2.17 to 2.31 Å", "Si": "4 O (1 at 1.61, 1 at 1.62 and 2 at 1.66 Å) [SiO₄ tetrahedron, angles 100 to 114°]", "O1": "1 Si at 1.62 Å, 1 Yb at 2.17 Å and 2 Na at 2.37 Å", "O2": "1 Si at 1.61 Å, 1 Yb at 2.22 Å and 2 Na at 2.37 Å", "O3": "1 Si at 1.66 Å, 2 Yb at 2.23 and 2.31 Å and 1 Na at 2.45 Å"}, "shortest_distances_of_other_pairs_Å": {"Na–Si": 2.95, "Yb–Si": 2.99, "Na–Na": 3.17, "Na–Yb": 3.47, "Si–Si": 3.9}, "lowest_mixture_of_other_formulas": [{"formula": "Na3YbSi2O7", "space_group": "P6_3/m", "share_of_atoms": 0.619, "formation_energy_eV_per_atom": -2.809, "structure_is_from": "the Materials Project"}, {"formula": "Yb2SiO5", "space_group": "P2_1/c", "share_of_atoms": 0.381, "formation_energy_eV_per_atom": -3.356, "structure_is_by_analogy": true}], "energy_above_that_mixture_meV_per_atom": -34}, "notes_on_the_results": {"notes": ["Another state ties with parallel spins, which are shown by convention.", "Through its 6 O, Na shares edges with 2 Na, 2 Yb and 2 Si, and corners with 4 Yb and 2 Si. Through its 6 O, Yb shares edges with 2 Na and 1 Si, and corners with 4 Na, 4 Yb (Yb–O–Yb 130°) and 4 Si. Through its 4 O, Si shares edges with 2 Na and 1 Yb, and corners with 2 Na and 4 Yb.", "Learned potentials relaxed some other structures of this formula and put them higher, and DFT didn't calculate them, so one may still be lower. The nearest is in space group I4/m, and is estimated to lie about 45 meV per atom higher.", "The relaxed crystal is itself among the listed phases, one from the Materials Project, and the Materials Project or the COD lists a sample in its space group.", "The magnetic order is undecided, since the lowest states are too close to rank with confidence.", "The gap depends on the order: in r²SCAN and on the same k-points, another state, with opposed spins and no net moment, has a gap that is 0.15 eV wider.", "The band gap is direct, at Γ. Both edges of the gap belong to the minority spin."]}, "run_times": {"relaxation_and_ground_state": ["The learned potential PET-MAD, first guess at the structure, which DFT may not use (28 atoms): 12 s on 4 vCPUs (AMD EPYC).", "Our DFT code, r²SCAN single point, 7 runs (28 atoms): from 18 s (36 k-points, light settings) to 3.3 min (36 k-points, spin-polarised, light settings) on 4 vCPUs (AMD EPYC), summing to 14 min.", "Our DFT code, r²SCAN single point, 17 runs (spin-polarised): from 53 s (28 atoms, 36 k-points, light settings) to 6.2 min (56 atoms, 64 k-points) on 16 vCPUs (AMD EPYC), summing to 35 min.", "Our DFT code, r²SCAN single point, 3 runs (spin-polarised): from 3.5 min (56 atoms, 64 k-points) to 24 min (112 atoms, 12 k-points, light settings) on 32 vCPUs (AMD EPYC), summing to 46 min.", "Our DFT code, r²SCAN relaxation, 4 runs (spin-polarised): from 3.1 min (56 atoms, 36 k-points, 2 steps) to 15 min (28 atoms, 60 k-points, 7 steps) on 16 vCPUs (AMD EPYC), summing to 32 min.", "Our DFT code, r²SCAN relaxation, 2 runs (56 atoms, spin-polarised, 7 steps): 13 min (36 k-points) and 31 min (32 k-points) on 32 vCPUs (AMD EPYC).", "Our DFT code, r²SCAN single point, with its SCF unconverged, 2 runs (spin-polarised): 7.2 min (112 atoms, 12 k-points, light settings) and 8.3 min (56 atoms, 64 k-points) on 16 vCPUs (AMD EPYC).", "Our DFT code, r²SCAN relaxation, with its SCF unconverged, 3 runs (spin-polarised): from 3.6 min (28 atoms, 60 k-points) to 5.1 min (56 atoms, 32 k-points) on 16 vCPUs (AMD EPYC), summing to 13 min.", "Our DFT code, r²SCAN single point with band energies, 3 runs (28 atoms, spin-polarised): from 61 s (36 k-points, bands at 13 k-points) to 3.0 min (128 k-points, bands at 102 k-points) on 16 vCPUs (AMD EPYC), summing to 6.1 min.", "Our DFT code, r²SCAN+SOC single point with band energies, 2 runs (28 atoms, 36 k-points): 6.0 min (bands at 13 k-points) and 16 min (with a search for the band edges over many further k-points) on 16 vCPUs (AMD EPYC).", "Together these used 82 vCPU-hours."]}}